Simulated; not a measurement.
{"formula": "VNiIrGa", "space_group": "I-4m2", "property": "Mössbauer parameters", "of": {"nucleus": "193Ir"}, "method": {"name": "r²SCAN", "program": "dft", "known_error": "These runs use the DFT code's usual PAW data, as the ground state did."}, "notes": ["The hyperfine field rests on the calculated magnetic order, leaves out its orbital and dipolar parts, which can be as large, and isn't given as a value. It has hardly been tested at this nucleus, and may be several times off.", "Spin–orbit coupling is left out, which can move the gradients at and beside Ir. In our tests it moved some heavy elements' by next to nothing, and Bi's in Bi₂Se₃ by over half.", "The gradients are those of the magnetic state, whose order, uneven filling of the orbitals or slight distortion can give a site a gradient or an asymmetry that the structure's symmetry forbids.", "The remaining notes are on the crystal's structure and ground state.", "r²SCAN can give a metal moments that are too large, or that the real one lacks, and can choose the wrong order."], "values": {"sites": {"Ir": {"isomer_shift_mm_per_s": 0.72, "quadrupole_splitting_mm_per_s": -0.51, "Vzz_1e21_V_per_m2": -3.34, "asymmetry": 0, "Vzz_axis": "along c", "contact_hyperfine_field_T": null}}}, "structure": {"cell": {"a": 3.834, "c": 7.029}, "sites": [["V", "2a", 0, 0, 0], ["Ni", "2c", 0, 0.5, 0.25], ["Ir", "2d", 0, 0.5, 0.75], ["Ga", "2b", 0, 0, 0.5]], "relaxed_in": "r²SCAN", "starting_structure": "a calculated one from the Alexandria database"}, "ground_state": {"method": "r²SCAN", "program": "dft", "energy_above_hull_meV_per_atom": 28, "magnetic_order": "ferromagnetic"}, "notes_on_the_results": {"notes": ["The parameters are for atoms at rest. Velocities are for the γ ray of 73 keV. The splitting has the sign of eQVzz, for the ground level's tabulated quadrupole moment Q of +751 mb (Stone, IAEA, INDC(NDS)-0833, 2021).", "At Ir the calculation gives a contact hyperfine field of −7.9 T, counted as positive along the crystal's net spin moment.", "By Löwdin's projections in the DFT code, Ir's d orbitals hold 8.04 electrons, and dxy + dx²−y² − (dxz + dyz)/2 − dz² is +0.01, with z along the axis of Vzz. These counts move charge from anions to cations, so they compare only between sites with like neighbours, and to about 0.03 electron. A positive imbalance makes Vzz more positive, but uneven p orbitals, which aren't counted, often outweigh it.", "The isomer shift is against Ir metal, from the density at the nucleus by a straight line that is fitted to the measured shifts of 7 sites. So few sites make the known error itself unsure, and five of them are complex ions, which we calculated in salts of our own choice."]}, "run_times": {"this_property": ["r²SCAN single point with electric field gradients (4 atoms, 21,296 k-points, spin-polarised): 89 s on 16 vCPUs (Intel Xeon).", "r²SCAN single point with electric field gradients on a coarser k-mesh as a check (4 atoms, 7,776 k-points, spin-polarised): 3.9 min on 4 vCPUs (Intel Xeon).", "r²SCAN single point (4 atoms, 4,608 k-points, spin-polarised): 2.0 min on 4 vCPUs (AMD EPYC).", "Together these used 47 vCPU-minutes."]}}